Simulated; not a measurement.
{"formula": "CaCd2As2", "space_group": "P-3m1", "property": "Seebeck coefficient against doping and temperature", "of": {"carriers": "holes"}, "method": {"name": "Boltzmann equation at a constant relaxation time, on HSE06's bands with spin–orbit coupling, as our own script fitted them to its levels and r²SCAN's", "program": "The DFT code and BoltzTraP2 26.3.1", "known_error": "In our tests on 16 doped crystals with gaps under 1 eV in r²SCAN, it missed 66 measured coefficients by 20 μV/K in the median, and nine in ten by under 70."}, "notes": ["BoltzTraP2 interpolated the bands from 212 k-points that symmetry leaves distinct, and misses further points near the edges by about 1 meV.", "Each mass is that of one parabolic band with as many holes and the same conductivity or Seebeck coefficient.", "The values without an axis are for grains of all orientations side by side.", "While one sign of carrier conducts, the coefficient depends on how the relaxation time changes with energy, and not on its length. The second set of values has scattering in proportion to the density of states, which in doped crystals missed measurements by more, nearly always falling short, and sometimes had the wrong sign.", "Doping only moves the Fermi level in the static crystal's bands, which is crude at 10²¹ per cm³. Phonon drag and polarons are left out, and whether the crystal can be so doped or so heated isn't calculated."], "caution": "Some of these results are doubtful; see the notes after them.", "values": {"net_doping_per_cm3": [1e+18, 1e+19, 1e+20, 1e+21], "seebeck_coefficient_microvolt_per_K": {"300 K": [416, 246, 102, 32], "600 K": [547, 352, 173, 62], "900 K": [585, 414, 226, 88]}, "seebeck_coefficient_with_scattering_by_density_of_states_microvolt_per_K": {"300 K": [268, 111, 67, 16], "600 K": [429, 244, 111, 29], "900 K": [251, 317, 154, 43]}, "seebeck_coefficient_by_axis_microvolt_per_K": {"a": {"300 K": [390, 225, 102, 34], "600 K": [539, 346, 174, 65], "900 K": [576, 414, 230, 93]}, "c": {"300 K": [478, 287, 103, 29], "600 K": [560, 362, 171, 56], "900 K": [600, 413, 221, 81]}}, "conductivity_over_relaxation_time_1e18_per_ohm_m_s": {"300 K": [0.063, 0.58, 5.5, 48], "600 K": [0.055, 0.55, 5.3, 48], "900 K": [0.054, 0.53, 5.1, 47]}, "conductivity_over_relaxation_time_by_axis_1e18_per_ohm_m_s": {"a": {"300 K": [0.067, 0.57, 4.8, 46], "600 K": [0.051, 0.5, 4.7, 45], "900 K": [0.049, 0.47, 4.6, 45]}, "c": {"300 K": [0.056, 0.59, 7.0, 53], "600 K": [0.064, 0.64, 6.5, 53], "900 K": [0.063, 0.63, 6.2, 52]}}, "undoped_seebeck_coefficient_microvolt_per_K": {"600 K": -492, "900 K": -320}, "undoped_seebeck_coefficient_with_scattering_by_density_of_states_microvolt_per_K": {"600 K": -731, "900 K": -486}, "undoped_seebeck_coefficient_by_axis_microvolt_per_K": {"a": {"600 K": -569, "900 K": -395}, "c": {"600 K": -225, "900 K": -35}}, "undoped_conductivity_over_relaxation_time_1e18_per_ohm_m_s": {"600 K": 0.00054, "900 K": 0.018}, "undoped_conductivity_over_relaxation_time_by_axis_1e18_per_ohm_m_s": {"a": {"600 K": 0.00062, "900 K": 0.021}, "c": {"600 K": 0.00036, "900 K": 0.011}}, "undoped_carriers_of_each_sign_per_cm3": {"600 K": 1700000000000000.0, "900 K": 6.7e+16}, "fermi_level_below_the_valence_band_top_eV": {"300 K": [-0.05, 0.02, 0.12, 0.43], "600 K": [-0.17, -0.05, 0.1, 0.42], "900 K": [-0.32, -0.14, 0.06, 0.41]}, "conductivity_mass_in_electron_masses": {"300 K": [0.45, 0.49, 0.51, 0.58], "600 K": [0.51, 0.52, 0.53, 0.59], "900 K": [0.54, 0.54, 0.55, 0.6]}, "seebeck_mass_in_electron_masses": {"300 K": [0.55, 0.66, 0.8, 1.1], "600 K": [0.76, 0.77, 0.81, 1.1], "900 K": [0.83, 0.83, 0.86, 1.0]}, "highest_power_factor_over_relaxation_time_1e10_W_per_m_K2_s": {"300 K": 6.0, "600 K": 19, "900 K": 37}, "doping_at_that_power_factor_per_cm3": {"300 K": 7e+19, "600 K": 8e+20, "900 K": 8e+20}, "seebeck_coefficient_at_that_power_factor_microvolt_per_K": {"300 K": 129, "600 K": 71, "900 K": 101}, "with_a_coefficient_of_at_least_100_microvolt_per_K": {"highest_power_factor_over_relaxation_time_1e10_W_per_m_K2_s": {"600 K": 18}, "doping_at_that_power_factor_per_cm3": {"600 K": 3e+20}, "seebeck_coefficient_at_that_power_factor_microvolt_per_K": {"600 K": 101}}, "gap_of_these_bands_eV": 0.87}, "structure": {"cell": {"a": 4.408, "c": 7.197}, "sites": [["Ca", "1a", 0, 0, 0], ["Cd", "2d", "1/3", "2/3", 0.3661], ["As", "2d", "1/3", "2/3", 0.7625]], "relaxed_in": "r²SCAN", "starting_structure": "a measured one from the Crystallography Open Database"}, "ground_state": {"method": "r²SCAN", "program": "dft", "energy_above_hull_meV_per_atom": 0, "magnetic_order": "none"}, "notes_on_the_results": {"notes": ["The bands are r²SCAN's, corrected by a fit to HSE06's own levels at 43 k-points. Near the edges the fit misses a point that is left out of it by about 2 meV, on average.", "The bands have a gap of 0.87 eV, against a gap of 0.68 eV in r²SCAN with spin–orbit coupling. HSE06 was made self-consistent on a thin k-mesh, which can widen a narrow gap by about 0.05 eV.", "Within 0.3 eV of their top, the valence bands have maxima at Γ (one valley) and at Γ (one valley, 0.07 eV lower).", "The undoped crystal's own electrons and holes change the coefficient by 10 μV/K or more up to 10¹⁸ per cm³ at 900 K, and the second set's often at heavier doping and lower temperature too. Those values hang on the gap, and on giving electrons and holes the same relaxation time.", "The undoped values hang on the gap, and the coefficient above all on the assumption that electrons and holes have the same relaxation time. At 600 and 900 K they hold only for a perfect crystal, since a real one's defects can outnumber so few carriers. At 300 K the gap is too wide for the sums to give them.", "The highest power factor is sought among the dopings of 10¹⁷ to 10²¹ per cm³ that give the coefficient the carriers' own sign, and leave the Fermi level within 0.5 eV of the gap. At 600 K its coefficient is under 100 μV/K in size, so the carriers' own conduction of heat would leave a poor thermoelectric.", "The remaining notes are on the crystal's structure and ground state.", "At its size, the gap in r²SCAN is typically 20 to 40% too narrow, by our tests, and can be under half the real one."]}, "run_times": {"this_property": ["r²SCAN+SOC single point with band energies, 3 runs (5 atoms, 196 k-points): from 11 s (bands at 54 k-points) to 13 s (bands at 71 k-points) on 16 vCPUs (AMD EPYC), summing to 36 s.", "r²SCAN+SOC single point with band energies, 4 runs (5 atoms, 196 k-points): from 15 s (bands at 4 k-points) to 18 s (bands at 20 k-points) on 4 vCPUs (AMD EPYC), summing to 67 s.", "Gaussian-process model of a hybrid's correction to the bands, 3 runs: 1 s each on 4 vCPUs (AMD EPYC), summing to 3 s.", "HSE06+SOC single point with band energies, 2 runs (5 atoms, 48 k-points, light settings): 46 s (bands at 19 k-points) and 53 s (bands at 15 k-points) on 16 vCPUs (AMD EPYC).", "BoltzTraP2, band interpolation and Boltzmann transport (5 atoms, 6 bands, 212 irreducible k-points): 16 s on 4 vCPUs (AMD EPYC).", "BoltzTraP2, band interpolation and search for valleys (5 atoms, 6 bands, 212 irreducible k-points): 14 s on 4 vCPUs (AMD EPYC).", "Together these used 43 vCPU-minutes."]}}